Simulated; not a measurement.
{"formula": "Cu3Co3Te2O16", "space_group": "P1", "property": "refractive index and optical absorption", "method": {"name": "r²SCAN+U by independent particles, moved to HSE06's gap, without excitons, local fields, phonons or spin–orbit coupling", "program": "dft", "known_error": "In our test on pyrite, in which so large a shift was set by d levels, this method put the edge of absorption over 1 eV too high."}, "notes": ["The onsets share the error of HSE06's gap. In our tests on nine magnetic oxides of copper, HSE06's gap was always wider than the measured one, by 1.4 eV on average.", "The remaining notes are on the crystal's structure and ground state.", "r²SCAN binds monovalent Cu in oxides too weakly against divalent Cu and the metal, by about 0.1 eV for each Cu atom in our test against measurement. So it makes Cu₂O unstable against CuO and Cu, though the real one is stable.", "r²SCAN+U can choose the wrong magnetic order, or give one to a crystal that really has none."], "caution": "Some of these results are doubtful; see the notes after them.", "structure": {"cell": {"a": 5.684, "b": 5.711, "c": 8.985, "alpha": 91.24, "beta": 89.73, "gamma": 119.94}, "sites": [["Cu", "1a", 0, 0, 0], ["Cu", "1a", 0.1661, 0.8301, 0.4998], ["Cu", "1a", 0.6598, 0.8286, 0.4973], ["Co", "1a", 0.493, 0.4916, 0.9971], ["Co", "1a", 0.6621, 0.3238, 0.4977], ["Co", "1a", 1.0003, 0.4924, -0.0024], ["Te", "1a", 0.1679, 0.33, 0.7226], ["Te", "1a", 0.4995, 0.0014, 0.22], ["O", "1a", 0.1621, 0.8279, 0.1157], ["O", "1a", 0.1708, 0.3397, 0.0995], ["O", "1a", 0.3153, 0.6266, 0.8752], ["O", "1a", 0.3225, 0.186, 0.8697], ["O", "1a", 0.3412, 0.6992, 0.3644], ["O", "1a", 0.3563, 0.1595, 0.3693], ["O", "1a", 0.5014, 0.495, 0.6173], ["O", "1a", 0.493, 0.0058, 0.6007], ["O", "1a", 0.6635, 0.8243, 0.1183], ["O", "1a", 0.666, 0.3331, 0.1135], ["O", "1a", 0.7971, 0.1528, 0.369], ["O", "1a", 0.8342, 0.65, 0.4014], ["O", "1a", 0.826, 0.6516, 0.9049], ["O", "1a", 0.8662, 0.1848, 0.8704], ["O", "1a", 0.9928, 0.4899, 0.6195], ["O", "1a", 0.997, 0.9911, 0.6183]], "relaxed_in": "r²SCAN+U (U = 2.3 eV on Co)", "starting_structure": "a calculated one from the Materials Project"}, "values": {"refractive_index_at_long_wavelengths": 2.91, "electronic_permittivity": 8.47, "refractive_index_at_589_nm": 3.03, "refractive_index_at_589_nm_by_polarisation": {"at 56° from a": 2.18, "at 21° from b": 3.44, "at 25° from c": 3.46}, "birefringence_at_long_wavelengths": 0.549, "birefringence_at_589_nm": 1.275, "abbe_number": null, "onset_of_direct_absorption_at_1_per_μm_eV": 1.57, "onset_above_band_gap_eV": 0.05, "onset_of_direct_absorption_at_10_per_μm_eV": 1.63, "direct_absorption_at_589_nm_per_μm": 23, "efficiency_of_an_ideal_solar_cell_0.5_μm_thick_by_direct_absorption_percent": 29.6}, "ground_state": {"method": "r²SCAN+U", "program": "dft", "energy_above_hull_meV_per_atom": 115, "magnetic_order": "antiferromagnetic"}, "notes_on_the_results": {"notes": ["The shift to HSE06's gap, of 1.25 eV, is probably set by d or f levels. It would then be false for the other transitions, and this spectrum far from the real one.", "Every transition is moved up by 1.25 eV, which makes the least direct gap 1.57 eV, as in HSE06. The band gap in HSE06 is 1.52 eV, and without phonons nothing is absorbed between the two.", "The transition across r²SCAN+U's least direct gap is weak: its Kane energy 2|p|²/m is 0.03 eV, as a mean over polarisations. No transition at that point up to 3.0 eV higher has a mean Kane energy of 1 eV. But absorption is strong just above that gap, so the transition across the least direct gap doesn't describe the edge.", "The polarisations' onsets lie close together: their spread, from where one reaches 1 per μm to where all do, is 0.03 eV.", "Up to 9 eV, the mean ε₂, smoothed by 0.1 eV, has peaks of 7.8 at 1.8 eV, 8.4 at 2.8 eV and 5.6 at 5.2 eV.", "Light of 589 nm lies above the direct gap, so the index there is the real part of a complex one, which we haven't tested and which can change fast with the wavelength. The mean index doesn't rise from 656 nm to 486, where it is 2.96 and 2.93, so it has no Abbe number.", "Sunlight (AM1.5G) offers 28.3 mA/cm² above the band gap of 1.52 eV, of which a film 500 nm thick on a mirror, with no reflection at its front, absorbs 26.4 by direct transitions. With only the radiative loss of a perfect absorber with that gap, a film's efficiency would be 29.6%. That is as uncertain as the absorption near the edge.", "The shift exceeds the gap that it corrects, so the strength of the absorption near the edge is uncertain. Where that absorption is strong, the index is uncertain too, even at long wavelengths. In a magnet one shift for all transitions is crude, and those within an ion's own shell, which colour many such crystals, are missing. If p, d or f levels of Te form a band edge, spin–orbit coupling mixes them, which can brighten a weak or forbidden transition, though not one that parity forbids.", "If this gap lies between the filled and the empty d levels of Co, HSE06 may overstate it, since in pyrite it sets such levels over 1 eV farther apart than GW does (Zhang and Jiang, 2021, Front. Chem. 9, 747972). The onsets would then be too high, and the index too low.", "The remaining notes are on the crystal's structure and ground state.", "One compound that might be among its lowest competing phases, Cu₅Co₁₉O₃₂ (structure by analogy, space group R3m, with 56 atoms in its primitive cell), went uncalculated, so the energy above the hull may be too low.", "The ground state's band edges weren't searched for again with spin–orbit coupling, so its gap with that may be too wide.", "The crystal has moments on Cu, which has no U, and in our tests on such compounds so narrow a gap in r²SCAN+U was typically a seventh of HSE06's."]}, "run_times": {"this_property": ["HSE06 single point with band energies (48 atoms, 18 k-points, bands at 8 k-points, spin-polarised): 3.7 min on 32 vCPUs (AMD EPYC).", "r²SCAN+U single point with independent-particle optics (48 atoms, 84 k-points, 386 bands, k·p interpolation between the k-points, spin-polarised): 11 min on 16 vCPUs (AMD EPYC).", "r²SCAN+U single point with independent-particle optics, with its SCF unconverged (48 atoms, 84 k-points, 1 k-point for the optics, 84 empty bands, spin-polarised): 45 min on 16 vCPUs (AMD EPYC).", "r²SCAN+U single point with independent-particle optics (48 atoms, 84 k-points, 1 k-point for the optics, 84 empty bands, spin-polarised): 70 min on 16 vCPUs (AMD EPYC).", "Together these used 36 vCPU-hours."]}}